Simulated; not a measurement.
{"formula": "Sc14HfZr", "space_group": "Amm2", "property": "orbital make-up of the electronic states", "method": {"name": "r²SCAN, with Löwdin's projections of the states", "program": "our DFT code", "known_error": "In our tests on 61 crystals, our DFT code and VASP agreed within 0.05 eV on a centre and 1 point on a share nine times in ten, but another choice of orbitals often changes a share by 10 to 60% of itself, and typically moves a centre by 0.1 eV, or by 0.3 for an early metal's d and 0.7 for a metal's p."}, "notes": ["Our DFT code projects the states on free atoms' orbitals, made orthogonal by Löwdin's method, and our own script averages over energy, so counts and shares are approximate.", "A shell's centre is the mean energy of the middle 80% of its filled states, over all its element's atoms, and its marks are the means around their 10% and 90% points. Its count includes its share of the bonds, so a formally empty shell has one too.", "Energies are from the Fermi level, and states are counted down to −17 eV. A shell may have gaps between its marks, so its centre is a mean and needn't be a level. Weight in a distant band can pull a mark far out, and the centre too.", "Densities of states are of both spins, and are converged to about 5%, except beside narrow peaks and in dips. Those at the Fermi level are averaged over about 0.1 eV, so beside a steep edge they take in its tail.", "The rest of the states lies in shells that aren't named, such as most elements' outer s, or in no orbital, as between the atoms. Most metals' empty p shells aren't projected on, so their neighbours' counts and shares take in part of that weight.", "The d shell of Sc is wide enough to take in part of the neighbours' states, so its weight in the filled states and at the Fermi level can be too high.", "These states are calculated without spin–orbit coupling, which would split Hf 5d.", "The remaining notes are on the crystal's structure and ground state.", "r²SCAN can give a metal moments that are too large, or that the real one lacks, and can choose the wrong order."], "caution": "The crystal's structure or ground state is in some doubt; see the notes after the results.", "structure": {"cell": {"a": 10.518, "b": 6.556, "c": 11.404}, "sites": [["Sc", "2a", 0, 0, 0], ["Sc", "2a", 0, 0, 0.5], ["Sc", "4c", 0.2548, 0, 0.1649], ["Sc", "4c", 0.2563, 0, 0.6643], ["Sc", "4d", 0, 0.2501, 0.2495], ["Sc", "4e", 0.5, 0.2496, 0.2514], ["Sc", "8f", 0.2565, 0.2493, 0.4175], ["Hf", "2b", 0.5, 0, 0.4987], ["Zr", "2b", 0.5, 0, 0.9993]], "relaxed_in": "r²SCAN", "starting_structure": "a calculated one from the Alexandria database"}, "values": {"filled_shells": {"Sc 3d": {"electrons_per_atom": 1.8, "centre_eV": -0.93, "lower_mark_eV": -2.1, "upper_mark_eV": -0.2}, "Hf 5d": {"electrons_per_atom": 3.2, "centre_eV": -1.01, "lower_mark_eV": -2.1, "upper_mark_eV": -0.2}, "Zr 4d": {"electrons_per_atom": 3.3, "centre_eV": -1.01, "lower_mark_eV": -2.2, "upper_mark_eV": -0.3}}, "states_at_the_fermi_level_per_eV_per_atom": 0.86, "mean_states_per_eV_per_atom_in_ranges_from_the_fermi_level": {"−1.5 to 0 eV": 1.24, "−0.3 to 0 eV": 1.04, "0 to 0.3 eV": 0.88, "0 to 1.5 eV": 1.54}, "shares_at_the_fermi_level_percent": {"Sc 3d": 72, "Hf 5d": 7, "Zr 4d": 7, "the rest": 14}, "states_at_the_fermi_level_per_eV_per_atom_of_its_element": {"Sc 3d": 0.71, "Hf 5d": 1.01, "Zr 4d": 0.91}}, "ground_state": {"method": "r²SCAN", "program": "our DFT code", "energy_above_hull_meV_per_atom": 12, "magnetic_order": "ferromagnetic", "kind_of_order_is_decided_in_this_method": false}, "notes_on_the_results": {"notes": ["Within 1.5 eV of the Fermi level the density of states, per eV and atom and averaged over about 0.1 eV, is highest (2.36) at +1.40 eV. Within 1.5 eV of the Fermi level it is lowest (0.82) at the lower end of that range.", "The remaining notes are on the crystal's structure and ground state.", "The magnetic order is undecided, since the lowest states are too close to rank with confidence."]}, "run_times": {"this_property": ["Our DFT code, r²SCAN single point with density of states (16 atoms, 144 k-points, 1,008-point k-mesh for the density of states, spin-polarised): 4.9 min on 16 vCPUs (AMD EPYC)."]}}